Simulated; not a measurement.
{"formula": "Ni7ZnP2", "space_group": "I4/mmm", "property": "Bader charges", "method": {"name": "r²SCAN, with Bader's analysis of the density", "program": "our DFT code", "known_error": "In our tests on over 100 crystals, our DFT code's and VASP's mean charges of an element differed by 0.01 e in the median, and by about 0.3 e at most, in perchlorates, where our DFT code's match a calculation with all the electrons."}, "notes": ["Sites are numbered by element in the order of the structure's list, and are given only where an element's atoms differ by 0.05 e or more.", "A Bader charge is not an oxidation state: in a salt it's usually smaller, and in an alloy it also counts how the atoms share the space.", "Our own script averages the atoms' charges, and gives any maximum of the density on a bond between two like atoms of a non-metal or metalloid to those atoms.", "Electrons between the atoms, as in an electride, count as an atom's unless the density has a maximum there."], "values": {"mean_charges_e": {"Ni": 0.06, "Zn": 0.31, "P": -0.35}, "charges_of_unlike_sites_e": {"Ni1": -0.08, "Ni2": 0.22, "Ni3": 0.01}, "mean_basin_volumes_Å3": {"Ni": 11.1, "Zn": 10.9, "P": 12.7}}, "structure": {"cell": {"a": 3.606, "c": 17.512}, "sites": [["Ni", "2a", 0, 0, 0], ["Ni", "4d", 0, 0.5, 0.25], ["Ni", "8g", 0, 0.5, 0.101], ["Zn", "2b", 0, 0, 0.5], ["P", "4e", 0, 0, 0.1714]], "relaxed_in": "r²SCAN", "starting_structure": "a calculated one from the Alexandria database"}, "ground_state": {"method": "r²SCAN", "program": "our DFT code", "energy_above_hull_meV_per_atom": 21, "magnetic_order": "none"}, "run_times": {"this_property": ["Our DFT code, r²SCAN single point with Bader charges (10 atoms, 800 k-points): 39 s on 4 vCPUs (AMD EPYC)."]}}